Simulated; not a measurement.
{"formula": "Sc2Pd9Au", "space_group": "P4/mmm", "property": "electric field gradients and quadrupole couplings", "method": {"name": "r²SCAN", "program": "our DFT code", "known_error": "These runs use's own PAW data, which differ from the ground state's."}, "notes": ["The gradients are for atoms at rest. Vzz is the tensor's principal value of largest size. A coupling is the size of eQVzz/h, for the isotope's tabulated quadrupole moment Q (Stone, IAEA, INDC(NDS)-0833, 2021). A site's number counts its element's sites in the structure's order.", "Spin–orbit coupling is left out, which can move the gradients at and beside Au. In our tests it moved some heavy elements' by next to nothing, and Bi's in Bi₂Se₃ by over half."], "caution": "Some of these results are doubtful; see the notes after them.", "values": {"sites": {"Sc": {"Vzz_1e21_V_per_m2": -0.28, "asymmetry": 0.0, "isotope": "45Sc", "quadrupole_coupling_size_MHz": 1.5, "highest_NQR_line_MHz": 0.321}, "Pd1": {"Vzz_1e21_V_per_m2": 2.31, "asymmetry": 0.0, "isotope": "105Pd", "quadrupole_coupling_size_MHz": 36.9, "highest_NQR_line_MHz": 11.1}, "Pd2": {"Vzz_1e21_V_per_m2": -8.52, "asymmetry": 0.27, "isotope": "105Pd", "quadrupole_coupling_size_MHz": 136, "highest_NQR_line_MHz": 40.2}, "Pd3": {"Vzz_1e21_V_per_m2": -9.31, "asymmetry": 0.0, "isotope": "105Pd", "quadrupole_coupling_size_MHz": 149, "highest_NQR_line_MHz": 44.6}, "Pd4": {"Vzz_1e21_V_per_m2": -3.22, "asymmetry": 0.18, "isotope": "105Pd", "quadrupole_coupling_size_MHz": 51.4, "highest_NQR_line_MHz": 15.3}, "Au": {"Vzz_1e21_V_per_m2": 1.59, "asymmetry": 0.0, "Vzz_axis": "along c", "isotope": "197Au", "quadrupole_coupling_size_MHz": 21.1, "highest_NQR_line_MHz": 10.5}}}, "structure": {"cell": {"a": 3.956, "c": 12.002}, "sites": [["Sc", "2g", 0, 0, 0.3316], ["Pd", "1c", 0.5, 0.5, 0], ["Pd", "2e", 0, 0.5, 0.5], ["Pd", "2h", 0.5, 0.5, 0.3354], ["Pd", "4i", 0, 0.5, 0.1693], ["Au", "1a", 0, 0, 0]], "relaxed_in": "r²SCAN", "starting_structure": "a calculated one from the Alexandria database"}, "ground_state": {"method": "r²SCAN", "program": "our DFT code", "energy_above_hull_meV_per_atom": 18, "magnetic_order": "none"}, "notes_on_the_results": {"notes": ["At Au, a coarser mesh of k-points changes the gradient by 14%.", "By Löwdin's projections in our DFT code, Au's d orbitals hold 9.71 electrons, and dxy + dx²−y² − (dxz + dyz)/2 − dz² is −0.01, with z along the axis of Vzz. These counts move charge from anions to cations, so they compare only between sites with like neighbours, and to about 0.03 electron. A positive imbalance makes Vzz more positive, but uneven p orbitals, which aren't counted, often outweigh it.", "The gradient at Pd1, Pd2, Pd3 and Pd4 is what is left of large parts that cancel. In our repeats of gradients over 0.3 × 10²¹ V/m² that passed our other checks, our DFT code's and VASP's sizes differed by over a quarter at 3 of 36 sites of Pd.", "The gradient at Au is less sure than the known error says. Those of linear gold(I) were 11 to 38% too small, and those of square-planar gold(III) up to 1.9 mm/s off, most of all where the measured one is near zero.", "At Sc, Pd1, Pd2, Pd3 and Pd4, a coarser mesh of k-points may change the gradient by up to a quarter, or by 0.04 × 10²¹ V/m² where it is small."]}, "run_times": {"this_property": ["Our DFT code, r²SCAN single point with electric field gradients (12 atoms, 1,014 k-points): 1.8 min on 4 vCPUs (Intel Xeon).", "Our DFT code, r²SCAN single point with electric field gradients on a coarser k-mesh as a check (12 atoms, 486 k-points): 46 s on 4 vCPUs (Intel Xeon).", "Our DFT code, r²SCAN single point (12 atoms, 486 k-points): 39 s on 4 vCPUs (AMD EPYC).", "Together these used 13 vCPU-minutes."]}}